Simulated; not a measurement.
{"formula": "SrLa2O4", "space_group": "Fd-3m", "property": "band gap under pressure", "method": {"name": "r²SCAN, from cells of slightly less and more volume with the shape and atoms relaxed, at 0 K", "program": "dft", "known_error": "In our tests of r²SCAN on nine mostly stiff crystals without moments, the gap's dE/d ln V was on average 1.0 eV from the measured one and its dE/dP 7 meV per GPa, though a soft crystal's error per GPa can be many times that."}, "notes": ["The remaining notes are on the crystal's structure and ground state.", "The gap in r²SCAN is typically 20 to 30% too narrow, by our tests."], "caution": "The crystal's structure or ground state is in some doubt; see the notes after the results.", "structure": {"origin_choice": 2, "cell": {"a": 10.321}, "sites": [["Sr", "8a", 0.125, 0.125, 0.125], ["La", "16d", 0.5, 0.5, 0.5], ["O", "32e", 0.264, 0.264, 0.264]], "relaxed_in": "r²SCAN", "starting_structure": "a calculated one from the Materials Project"}, "values": {"gap_slope_with_pressure_meV_per_GPa": 45.2, "gap_slope_with_log_volume_eV": -4.28, "least_direct_gap_slope_with_log_volume_eV": -4.28, "hydrostatic_bulk_modulus_GPa": 94.7}, "ground_state": {"method": "r²SCAN", "program": "dft", "energy_above_hull_meV_per_atom": 72, "band_gap_eV": 4.25, "magnetic_order": "none"}, "notes_on_the_results": {"notes": ["With 2% less and more volume (steps of 0.02 in ln V), and the shape and atoms relaxed, the pressure changes by +1.98 and −1.81 GPa, which is a bulk modulus of 94.7 GPa.", "The r²SCAN gap changes by +85 meV when squeezed and by −86 meV when stretched, so dE/d ln V is −4.28 eV and dE/dP is 45.2 meV per GPa.", "The gap stays direct, so the least direct gap has nearly the same slope.", "The remaining notes are on the crystal's structure and ground state.", "Another structure of this formula, one from the Materials Project in space group Pnma, lies 30 meV per atom below the crystal."]}, "run_times": {"this_property": ["r²SCAN relaxation in a fixed cell, 3 runs (14 atoms, 5×5×5 k-mesh): from 9 s (1 step) to 20 s (3 steps) on 4 vCPUs (AMD EPYC), summing to 47 s.", "r²SCAN single point with band energies, 3 runs (14 atoms, bands at 8 k-points): from 10 s (4×4×4 k-mesh) to 10 s (3×3×3 k-mesh) on 4 vCPUs (AMD EPYC), summing to 30 s.", "Together these used 5.1 vCPU-minutes."]}}